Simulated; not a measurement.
{"formula": "NbOCl3", "space_group": "P-42_1m", "property": "Seebeck coefficient against doping and temperature", "of": {"carriers": "electrons"}, "method": {"name": "Boltzmann equation at a constant relaxation time, on r²SCAN's bands with spin–orbit coupling and without rVV10", "program": "The DFT code and BoltzTraP2 26.3.1", "known_error": "In our only tests with gaps over 1 eV in r²SCAN, on three oxides and TiCoSb, whose gaps reach 2.2 eV, it fell short of all 14 measured coefficients, typically by a third. Our checks add no k-points between the lines that a note describes, so a value can occasionally be off by several times what they show, above all where many bands cross near an edge, as in a supercell."}, "notes": ["Each mass is that of one parabolic band with as many electrons and the same conductivity or Seebeck coefficient.", "The values without an axis are for grains of all orientations side by side.", "While one sign of carrier conducts, the coefficient depends on how the relaxation time changes with energy, and not on its length. The second set of values has scattering in proportion to the density of states, which in doped crystals missed measurements by more, nearly always falling short, and sometimes had the wrong sign.", "Doping only moves the Fermi level in the static crystal's bands, which is crude at 10²¹ per cm³. Phonon drag and polarons are left out, and whether the crystal can be so doped or so heated isn't calculated.", "The remaining notes are on the crystal's structure and ground state.", "The gap of a halide in r²SCAN+rVV10 is typically 25 to 35% too narrow, by our tests."], "caution": "Some of these results are doubtful; see the notes after them.", "values": {"net_doping_per_cm3": [1e+18, 1e+19, 1e+20, 1e+21], "seebeck_coefficient_microvolt_per_K": {"300 K": [-774, -575, -377, -179], "600 K": [-852, -654, -456, -261], "900 K": [-902, -704, -506, -310]}, "seebeck_coefficient_with_scattering_by_density_of_states_microvolt_per_K": {"300 K": [-762, -564, -366, -174], "600 K": [-887, -688, -491, -302], "900 K": [-972, -774, -576, -382]}, "seebeck_coefficient_by_axis_microvolt_per_K": {"a": {"300 K": [-773, -575, -377, -183], "600 K": [-855, -657, -458, -263], "900 K": [-875, -677, -478, -279]}, "c": {"300 K": [-774, -576, -377, -175], "600 K": [-848, -649, -451, -257], "900 K": [-937, -739, -541, -349]}}, "conductivity_over_relaxation_time_1e18_per_ohm_m_s": {"300 K": [0.0017, 0.017, 0.17, 1.5], "600 K": [0.0013, 0.013, 0.13, 1.2], "900 K": [0.0012, 0.012, 0.12, 1.2]}, "conductivity_over_relaxation_time_by_axis_1e18_per_ohm_m_s": {"a": {"300 K": [0.0014, 0.014, 0.14, 1.3], "600 K": [0.0011, 0.011, 0.11, 1.1], "900 K": [0.001, 0.01, 0.1, 1.0]}, "c": {"300 K": [0.0022, 0.022, 0.22, 2.1], "600 K": [0.0016, 0.016, 0.16, 1.5], "900 K": [0.0016, 0.016, 0.16, 1.6]}}, "fermi_level_above_the_conduction_band_bottom_eV": {"300 K": [-0.19, -0.13, -0.07, 0.0], "600 K": [-0.42, -0.3, -0.18, -0.05], "900 K": [-0.66, -0.48, -0.3, -0.11]}, "conductivity_mass_in_electron_masses": {"300 K": [17, 17, 17, 18], "600 K": [22, 22, 22, 23], "900 K": [23, 23, 23, 23]}, "seebeck_mass_in_electron_masses": {"300 K": [8.8, 8.8, 8.7, 8.0], "600 K": [8.0, 8.0, 8.0, 8.0], "900 K": [7.9, 7.9, 7.9, 7.9]}, "highest_power_factor_over_relaxation_time_1e10_W_per_m_K2_s": {"300 K": 4.9, "600 K": 8.4, "900 K": 12}, "doping_at_that_power_factor_per_cm3": {"300 K": 9e+20, "600 K": 1e+21, "900 K": 1e+21}, "seebeck_coefficient_at_that_power_factor_microvolt_per_K": {"300 K": -189, "600 K": -261, "900 K": -310}, "gap_of_these_bands_eV": 3.15}, "structure": {"cell": {"a": 10.84, "c": 3.879}, "sites": [["Nb", "4e", 0.1276, 0.6276, 0.2025], ["O", "4e", 0.1154, 0.6154, 0.746], ["Cl", "4e", 0.3939, 0.8939, 0.7393], ["Cl", "8f", 0.107, 0.8363, 0.2532]], "relaxed_in": "r²SCAN+rVV10", "starting_structure": "a measured one from the Crystallography Open Database"}, "ground_state": {"method": "r²SCAN+rVV10", "program": "dft", "energy_above_hull_meV_per_atom": 0, "magnetic_order": "none"}, "notes_on_the_results": {"notes": ["The electrons are so heavy that they may hop rather than move in bands, which the calculation assumes.", "The bands have a gap of 3.15 eV, against a gap of 3.17 eV without spin–orbit coupling.", "Within 0.3 eV of their bottom, the conduction bands have minima at Γ (one valley), at X (2 valleys, 0.02 eV higher), at a point near k = (0, 0, 0.12) (2 valleys, in one spin–orbit branch, 0.07 eV higher), at Γ (one valley, in one spin–orbit branch, 0.08 eV higher) and further off at other points. Here k is in the reciprocal axes of the conventional cell. Valleys with a barrier of under 15 meV between them count as one. Where the coupling parts the spins, a valley that is named for a point may lie beside it. Where two bands cross, the interpolation can make the crossing look like a valley.", "The sums count the calculated bands' states within 1.2 eV of the band edges, with BoltzTraP2's limit on the Fermi function's argument (fd._FD_XMAX) set to 60. For the second set, our script finds the mean squared velocity at each energy in bins of 0.005 meV, on up to eight randomly shifted k-meshes.", "BoltzTraP2 interpolated the bands from 268 k-points that symmetry leaves distinct, and misses further points near the edges by about 1 meV. The crystal's lattice planes lie up to 10.8 Å apart, so each k-point near a band edge was put on a line of 16 across the zone, at right angles to those planes. As a check, the sums were repeated with lines of half as many, with other random shifts. That changes the given tables of Seebeck coefficients and conductivities by 4% or less, with a coefficient's size taken as at least 86 μV/K and at most 500.", "The highest power factor is sought among the dopings of 10¹⁷ to 10²¹ per cm³ that give the coefficient the carriers' own sign, and leave the Fermi level within 0.5 eV of the gap. At 600 and 900 K it is still rising at one of those limits."]}, "run_times": {"this_property": ["r²SCAN single point, 2 runs (20 atoms): 19 s (24 k-points) and 24 s (80 k-points) on 4 vCPUs (AMD EPYC).", "r²SCAN single point with band energies, 3 runs (20 atoms, 24 k-points): from 12 s (bands at 35 k-points) to 12 s (bands at 26 k-points) on 16 vCPUs (AMD EPYC), summing to 36 s.", "r²SCAN single point with band energies (20 atoms, 24 k-points, bands at 15 k-points): 22 s on 4 vCPUs (AMD EPYC).", "r²SCAN+SOC single point with band energies, 2 runs (20 atoms, 24 k-points): 29 s (bands at 18 k-points) and 88 s (bands at 70 k-points) on 16 vCPUs (AMD EPYC).", "r²SCAN+SOC single point with band energies, 2 runs (20 atoms, 24 k-points, bands at 113 k-points): 3.9 to 7.1 min each on 16 vCPUs (Intel Xeon).", "BoltzTraP2, band interpolation and Boltzmann transport, 2 runs (20 atoms, 68 bands): 30 s (128 irreducible k-points) and 35 s (268 irreducible k-points) on 4 vCPUs (AMD EPYC).", "BoltzTraP2, band interpolation and search for valleys (20 atoms, 68 bands, 48 irreducible k-points): 2 s on 4 vCPUs (Intel Xeon).", "Together these used 3.8 vCPU-hours."]}}